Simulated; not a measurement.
{"material": "amorphous Si₇₁B₂₁Y₈ oxynitride with 64% N", "family": "silicate glasses and oxynitrides", "design": {"base": "Si", "second": "B", "second_percent": 21, "third": "Y", "third_percent": 8, "fourth": null, "fourth_percent": 0, "nitrogen": 64}, "nominal_atomic_percent": {"B": 8.73, "N": 37.39, "O": 21.03, "Si": 29.52, "Y": 3.33}, "method": "One cell of this glass, which learned potentials quenched from the melt and DFT then relaxed. One cell's values scatter about the glass's. Springs kept the hot anions from pairing. So fast a quench leaves more disorder than a real glass has, and the composition may really crystallise or unmix. VASP then calculated the cells in r²SCAN+rVV10 at one k-point, without spin. A cell counts as relaxed if no force is over 0.15 eV/Å. A learned potential proposes how the ions follow a strain or a field, and directions in which it slides are pinned. That can leave one cell's modulus a fifth too high. The moduli are Voigt's averages, an upper bound. Neighbours are counted within 1.32 times the cation's usual distance to its three nearest anions, and their means are over the cations. The mean bond length averages each kind of bond's median. The formation energy is from the elements' crystals and molecules, whose runs had their own cutoff and k-meshes, with no correction. The electrons' responses are plain r²SCAN's. The spectrum is of independent electrons on a finer mesh, with the empty bands raised by HSE06's shift. Tauc's line is fitted where α is 30,000 to 200,000 per cm, and no gap is given where it ends well below the cells' lowest transitions. The index is at 633 nm, from ε∞ in a finite field, with that spectrum's dispersion.", "check_against_measurements": {"summary": "Against measurements on dense films and bulk glasses of oxides and oxynitrides, this method's mean error, and its root-mean-square error in a change, were: density 1% low and 5% (45 cases); Young's modulus 18% low and 21% (29 cases); index 1% high and 3% (34 cases); dielectric constant κ 3% low and 37% (76 cases); Tauc gap 13% low and 23% (31 cases, and 1 with no value). Over amorphous materials of all sorts, they were 1% high and 2% for 50 bond lengths, and 1% high and 13% for 53 coordination numbers. No formation energy or thermal conductivity was compared.", "properties": {"density": {"bar": "met", "least_change_taken_as_resolved": "12%"}, "Young's modulus": {"bar": "missed, with an error in a change of 21% (23% among films), against a bar of 11% and 64% for predicting no change", "least_change_taken_as_resolved": "26%"}, "refractive index": {"bar": "missed, with an error in a change of 4.1% among films, against a bar of 3.5% and 19% for predicting no change", "least_change_taken_as_resolved": "7%"}, "dielectric constant κ": {"bar": "missed, with an error in a change of 37% (45% among films), against a bar of 15% and 90% for predicting no change", "least_change_taken_as_resolved": "57%"}, "Tauc gap": {"bar": "missed, with an error in a change of 23%, against a bar of 9% and 39% for predicting no change", "least_change_taken_as_resolved": "26%"}, "mean bond length": {"bar": "missed, with an error in a change of 2.7% among films, against a bar of 2% and 22% for predicting no change", "least_change_taken_as_resolved": "4%"}, "mean coordination number": {"bar": "missed, with an error in a change of 13% (15% among films), against a bar of 10% and 69% for predicting no change", "least_change_taken_as_resolved": "17%"}}}, "caution": "Some of these results are doubtful; see the notes after them.", "atoms_in_the_cell": {"B": 9, "N": 38, "O": 21, "Si": 30, "Y": 3}, "density_g_per_cm3": 2.877, "youngs_modulus_gpa": 162.982, "mean_coordination": 3.857, "mean_bond_length_angstrom": 1.727, "formation_energy_ev_per_atom": -1.682, "static_dielectric_constant": 7.054, "refractive_index": 1.86, "tauc_gap_ev": 4.514, "bulk_modulus_gpa": 114.945, "shear_modulus_gpa": 64.487, "electronic_dielectric_constant": 3.37, "hse06_gap_between_levels_at_gamma_ev": 4.135, "failures": [], "structure_from_the_learned_potential": {"cubic_cell_side_angstrom": 10.625, "positions_angstrom": {"B": [[9.88, 1.786, 8.188], [4.676, 2.784, 2.164], [4.429, 0.963, 2.275], [4.665, 8.197, 10.111], [9.572, 3.926, 2.058], [6.783, 9.693, 10.332], [4.568, 7.301, 3.827], [8.94, 8.232, 7.391], [0.35, 6.61, 1.204]], "N": [[9.974, 3.392, 0.837], [1.683, 3.358, 9.826], [1.603, 2.874, 4.957], [8.051, 7.467, 6.3], [10.016, 9.417, 2.132], [6.923, 2.547, 6.834], [9.953, 5.087, 9.47], [10.136, 7.369, 0.345], [3.738, 9.073, 0.214], [9.181, 5.77, 4.458], [9.835, 9.379, 7.281], [7.185, 2.867, 0.437], [4.775, 1.785, 1.111], [4.564, 7.418, 2.324], [5.321, 4.939, 7.173], [5.598, 10.623, 6.987], [10.435, 1.115, 3.568], [4.555, 6.755, 10.108], [3.809, 4.23, 4.905], [0.412, 0.999, 8.586], [4.128, 1.784, 6.057], [5.864, 8.823, 9.493], [0.878, 8.765, 4.577], [6.647, 5.766, 0.895], [2.566, 10.157, 6.016], [8.821, 7.428, 8.583], [2.105, 4.935, 7.148], [3.752, 0.031, 8.6], [5.494, 6.594, 4.703], [8.25, 4.198, 2.451], [9.06, 3.069, 4.724], [9.097, 2.561, 9.087], [3.881, 2.036, 3.137], [5.118, 2.94, 9.139], [6.447, 0.433, 9.876], [0.472, 6.932, 2.586], [8.893, 4.519, 6.943], [4.862, 10.23, 2.622]], "O": [[6.705, 4.36, 4.794], [1.065, 5.499, 0.75], [3.592, 8.122, 4.343], [9.768, 9.81, 10.002], [7.775, 0.024, 2.923], [9.592, 1.797, 6.85], [2.384, 7.545, 6.594], [1.409, 5.577, 4.648], [2.148, 0.696, 0.006], [1.064, 6.838, 8.795], [7.702, 9.106, 0.528], [0.03, 4.134, 3.018], [5.584, 7.936, 6.982], [2.175, 9.114, 2.245], [10.567, 6.597, 6.536], [6.287, 1.05, 4.578], [1.503, 9.305, 9.094], [9.122, 1.022, 1.021], [7.24, 4.536, 8.88], [6.476, 9.005, 4.532], [5.449, 3.889, 2.286]], "Si": [[8.512, 2.956, 6.293], [3.793, 0.256, 6.853], [8.822, 4.247, 8.621], [0.435, 4.29, 10.486], [1.428, 1.76, 9.699], [9.104, 6.1, 6.134], [5.24, 6.523, 1.031], [3.397, 2.543, 4.69], [2.766, 10.006, 9.814], [9.364, 8.888, 0.635], [2.388, 8.611, 5.363], [1.388, 6.464, 7.242], [8.169, 4.416, 4.117], [5.453, 10.327, 8.636], [5.272, 5.032, 5.427], [10.131, 6.774, 9.367], [6.856, 4.224, 1.434], [5.848, 1.41, 6.092], [9.342, 0.334, 2.512], [5.845, 1.994, 10.394], [0.051, 2.675, 4.128], [3.773, 8.972, 1.963], [0.03, 9.872, 8.679], [8.777, 2.346, 0.178], [6.423, 7.801, 5.638], [0.735, 8.627, 2.93], [6.118, 3.65, 7.956], [6.351, 10.335, 3.636], [2.213, 4.474, 5.539], [0.115, 5.766, 3.739]], "Y": [[0.348, 0.001, 5.651], [6.568, 6.802, 8.498], [3.533, 4.657, 8.855]]}}, "structure_relaxed_by_dft": {"cubic_cell_side_angstrom": 10.62, "positions_angstrom": {"B": [[9.883, 1.784, 8.189], [4.671, 2.788, 2.148], [4.421, 0.966, 2.26], [4.647, 8.184, 10.091], [9.571, 3.928, 2.055], [6.778, 9.68, 10.336], [4.561, 7.301, 3.821], [8.936, 8.231, 7.394], [0.357, 6.611, 1.218]], "N": [[9.985, 3.374, 0.851], [1.708, 3.357, 9.84], [1.602, 2.871, 4.947], [8.031, 7.454, 6.304], [10.003, 9.412, 2.132], [6.92, 2.547, 6.828], [9.95, 5.072, 9.483], [10.139, 7.367, 0.355], [3.732, 9.052, 0.215], [9.184, 5.761, 4.472], [9.814, 9.389, 7.277], [7.184, 2.879, 0.432], [4.779, 1.78, 1.1], [4.561, 7.416, 2.322], [5.323, 4.943, 7.157], [5.598, 0.005, 6.992], [10.435, 1.118, 3.554], [4.541, 6.74, 10.092], [3.811, 4.227, 4.889], [0.421, 1.004, 8.589], [4.129, 1.775, 6.043], [5.859, 8.815, 9.494], [0.875, 8.767, 4.583], [6.663, 5.787, 0.876], [2.564, 10.161, 6.014], [8.838, 7.403, 8.564], [2.116, 4.927, 7.146], [3.747, 0.005, 8.598], [5.49, 6.599, 4.695], [8.252, 4.215, 2.44], [9.048, 3.062, 4.71], [9.092, 2.553, 9.081], [3.864, 2.041, 3.119], [5.116, 2.938, 9.131], [6.457, 0.434, 9.871], [0.468, 6.934, 2.598], [8.91, 4.505, 6.938], [4.852, 10.231, 2.622]], "O": [[6.698, 4.359, 4.786], [1.076, 5.498, 0.764], [3.581, 8.122, 4.336], [9.74, 9.794, 9.994], [7.77, 0.024, 2.923], [9.598, 1.793, 6.841], [2.39, 7.541, 6.597], [1.42, 5.578, 4.651], [2.143, 0.677, 0.032], [1.079, 6.81, 8.803], [7.684, 9.082, 0.551], [0.037, 4.139, 3.027], [5.566, 7.946, 6.976], [2.162, 9.118, 2.24], [10.568, 6.601, 6.539], [6.279, 1.065, 4.567], [1.487, 9.29, 9.099], [9.103, 1.013, 1.016], [7.236, 4.546, 8.862], [6.466, 9.019, 4.538], [5.438, 3.904, 2.256]], "Si": [[8.512, 2.946, 6.282], [3.798, 0.255, 6.855], [8.82, 4.241, 8.619], [0.449, 4.28, 10.499], [1.443, 1.757, 9.717], [9.102, 6.089, 6.146], [5.235, 6.513, 1.025], [3.396, 2.539, 4.68], [2.756, 9.987, 9.818], [9.344, 8.873, 0.642], [2.386, 8.61, 5.369], [1.394, 6.457, 7.242], [8.163, 4.421, 4.108], [5.454, 10.316, 8.641], [5.269, 5.037, 5.415], [10.137, 6.759, 9.378], [6.86, 4.242, 1.421], [5.849, 1.409, 6.089], [9.335, 0.335, 2.508], [5.851, 1.992, 10.38], [0.047, 2.677, 4.117], [3.763, 8.964, 1.96], [0.021, 9.876, 8.68], [8.776, 2.344, 0.179], [6.412, 7.801, 5.628], [0.725, 8.631, 2.933], [6.11, 3.65, 7.945], [6.34, 10.34, 3.627], [2.219, 4.47, 5.535], [0.119, 5.772, 3.751]], "Y": [[0.355, 0.012, 5.644], [6.574, 6.804, 8.472], [3.527, 4.682, 8.872]]}}, "notes_on_the_results": {"known_limit": "Over the 6 cells of amorphous Si₇₁B₂₁Y₈ oxynitride with 64% N, 6 of the 53 B atoms have only two neighbours. The learned potential's fast quench often leaves such atoms, so boron's coordination here, and the properties that depend on it, needn't be a real glass's."}, "run_times": ["melt and quench on the learned potential PET-MAD-S 1.6 (with VASP's single points, to correct its pressure), 6 runs (101 atoms): 7,053 to 9,040 s each on 4 vCPUs (AMD EPYC).", "r²SCAN+rVV10 relaxation in VASP, 6 runs (101 atoms): 235 to 444 s each on 16 vCPUs (AMD EPYC, Intel Xeon).", "r²SCAN response to a field in VASP, 4 runs (101 atoms): 1,202 to 1,887 s each on 16 vCPUs (AMD EPYC).", "r²SCAN+rVV10 force constants in VASP, 4 runs (101 atoms): 441 to 699 s each on 16 vCPUs (AMD EPYC, Intel Xeon).", "r²SCAN+rVV10 elastic constants in VASP, 6 runs (101 atoms): 547 to 1,086 s each on 16 vCPUs (AMD EPYC, Intel Xeon).", "HSE06 levels in VASP, 4 runs (101 atoms): 126 to 168 s each on 16 vCPUs (AMD EPYC).", "r²SCAN optical spectrum in VASP, 4 runs (101 atoms): 433 to 760 s each on 16 vCPUs (AMD EPYC, Intel Xeon)."]}